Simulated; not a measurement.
{"formula": "TlCuMnTe2Se", "space_group": "P2_1/m", "property": "magnetic ground state among collinear orders", "method": {"name": "r²SCAN+rVV10", "program": "dft", "known_error": "On metals of V to Ni other than oxides and halides in our tests, it told rightly whether a magnet has a net moment or is an antiferromagnet in 82 of 96, made strong magnets' net moments 14% too large on average, and gave moments to 13 of 22 that have no magnetic order. Its competing phases and elements may have used any of our builds. Put on one zero, their energies agreed within 0.13 meV per atom in nine of ten, but about one magnetic run in fifty ended in another state."}, "notes": ["The moments are spins alone, and a site's is that within a sphere whose radius is about 0.4 of its atom's shortest bond.", "A label such as Te1 counts that element's sites, in the structure's order.", "The values with spin–orbit coupling rest on a further run, with no atom moved and the spins started along c. All the others leave it out.", "The polarisation is averaged over about 0.1 eV.", "Moments that are too large can reverse the polarisation's sign, as they do in iron.", "In our tests, without rVV10, r²SCAN made most magnetic metals' net moments too large, a few by over half. A weak moment can be several times too large, and even a large one may not be real.", "Without a U, r²SCAN+rVV10 can turn an insulating sulfide or selenide with moments into a metal, as r²SCAN did GaV₄S₈ in our tests, though most such metals had no gap in HSE06 either."], "caution": "Some of these results are doubtful; see the notes after them.", "structure": {"cell": {"a": 8.351, "b": 3.913, "c": 9.755, "beta": 110.05}, "sites": [["Tl", "2e", 0.2471, 0.25, 0.2393], ["Cu", "2e", 0.4305, 0.25, 0.9132], ["Mn", "2e", 0.8306, 0.25, 0.3564], ["Te", "2e", 0.3984, 0.25, 0.6373], ["Te", "2e", 0.758, 0.25, 0.0569], ["Se", "2e", 0.9626, 0.25, 0.6312]], "relaxed_in": "r²SCAN+rVV10", "starting_structure": "a calculated one from the Open Quantum Materials Database"}, "values": {"magnetic_order": "ferromagnetic", "kind_of_order_is_decided_in_this_method": true, "net_moment_μB_per_formula_unit": 3.33, "magnetisation_T": 0.26, "site_moments_μB": {"Cu": -0.05, "Mn": 3.74, "Te1": -0.15, "Te2": -0.08, "Se": -0.13}, "spin_polarisation_at_fermi_level_percent": 49, "with_spin_orbit": {"sizes_of_spin_moments_μB": {"Mn": 3.75, "Te": 0.11}, "net_spin_moment_μB_per_formula_unit": 3.4}, "without_it_on_the_same_k_points": {"sizes_of_spin_moments_μB": {"Mn": 3.74, "Te": 0.12}, "net_spin_moment_μB_per_formula_unit": 3.31}, "list_of_orders": [{"order": "parallel spins", "energy_meV_per_magnetic_atom": 0}, {"order": "spins opposed in none of the Mn–Mn pairs at 3.78 Å, none at 7.25 Å and all at 7.53 Å", "energy_meV_per_magnetic_atom": 30}, {"order": "spins opposed in none of the Mn–Mn pairs at 3.78 Å, half at 7.25 Å and none at 7.53 Å", "energy_meV_per_magnetic_atom": 33}, {"order": "spins opposed in all of the Mn–Mn pairs at 3.78 Å, all at 7.25 Å and none at 7.53 Å", "energy_meV_per_magnetic_atom": 58}]}, "ground_state": {"method": "r²SCAN+rVV10", "program": "dft", "energy_above_hull_meV_per_atom": 44}, "notes_on_the_results": {"notes": ["By their coarse meshes of k-points, the list's energies can be several meV off.", "This is the lowest state found from ten collinear starts. The list's distances and energies, per Mn, are from rougher runs with fewer k-points, on the structure relaxed from parallel spins. With the two compared states relaxed and with the full k-points, the best other state lies 28 meV per Mn higher. The list leaves out further states, from +59 up."]}}